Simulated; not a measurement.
{"title": "On fluorinated α-Al₂O₃(0001), with 15.3 F per nm², one Al atom takes 1 I in exchange for the surface's halide", "sort": "ligand exchange", "process": "A model of a step in thermal atomic layer etching. Materials and reagents are varied systematically, so this pair needn't be a known or workable etch.", "surface": "fluorinated α-Al₂O₃(0001), with 15.3 F per nm². The reacting atom is one of the top Al atoms, chosen for its bonds to F. It starts with 3 O and 3 F as neighbours, of which no F is terminal.", "notation": "Each energy is that of its equation's right side less the left, so it's negative where energy is released. What isn't in square brackets is a gas.", "series": [{"series": "On fluorides and fluorinated surfaces, a metal atom takes 1 I in exchange for the surface's halide", "what_changes": "the surface", "here": "fluorinated α-Al₂O₃(0001), with 15.3 F per nm²"}, {"series": "On surfaces of Al₂O₃ that end in a halide, a metal atom takes 1 I in exchange for the surface's halide", "what_changes": "the face or the site", "here": "fluorinated α-Al₂O₃(0001), with 15.3 F per nm²"}, {"series": "On fluorinated α-Al₂O₃(0001), with 15.3 F per nm², one Al atom takes 1 of an anionic ligand in exchange for the surface's halide", "what_changes": "the ligand", "here": "I"}, {"series": "On fluorinated α-Al₂O₃(0001), with 15.3 F per nm², one Al atom takes one I after another", "what_changes": "their number", "here": 1}], "method": {"slab": "The slab was cut from the bulk crystal, with 4 Al–O₃–Al layers, of which the lowest is held. Each outer Al and its three O were replaced by three F. Its back has the same ending, which is held too. For this record DFT relaxed all but the 28 held atoms of the slab's 126 (Al₄₂O₄₂F₄₂), in a periodic cell of 12.58 by 12.58 Å at 120° (1.37 nm²) that is 25 Å high.", "dft": "Plane-wave PAW DFT in our DFT code, with a cutoff of 570 eV (around which the plane waves fade out), the Γ point alone, Gaussian smearing of 0.02 eV and a dipole correction. Each gas is one molecule in a box, at the same cutoff. Structures were converged on r²SCAN+rVV10's own forces, to 0.03 eV/Å unless a doubt says otherwise, by our optimiser, in which a learned potential only chooses the next point. Each energy is then a single point with a search for lower electronic states, magnetic ones included. The values in HSE06-D3(BJ), rev-vdW-DF2, RPBE and ωB97M-V are such single points on r²SCAN+rVV10's structures, and not those methods' own minima or saddles. RPBE has no dispersion term, so can put a state that dispersion binds, as it does a large adsorbed molecule, far too high.", "search": "Each changed surface was searched with the potential PET-MAD-S 1.6, learned from r²SCAN without spin, with D3(BJ) added, in 144 to 480 relaxations from random starts, short hot dynamics, ligands placed anew and hops of anions. Only forms in which every ligand is whole and bonded to the reacting atom, and no other metal atom has moved by over 1.6 Å, were counted. Those counts include a deeper search, from new starts and with more moves of anions, for the surface without its Al atom and 3 F. The vacancy was also searched without the limit on moves, which gained 0.1 eV at most. Molecules' shapes and spins were searched with the learned potential OrbMol-v2. DFT relaxed the lowest one or few of each, and its own lowest is given. A lower form may exist."}, "known_errors": ["This sort missed our check against the temperatures at which chlorosilanes and TiCl₄ begin to etch fluoride powders, which tests only an order. Over 17 cases, the energy of an atom's whole removal from one flat face in r²SCAN+rVV10 put 28 of 38 like pairs (74%) in the measured order, where the mark was 75% and chance gives 50%. Those cases rest on seven slabs, and no other ligand or sort of surface was tested.", "A search with twice the effort and another seed led DFT to a form of one of the changed surfaces over 0.1 eV lower in 11 of 46 repeated cases (by up to 1.33 eV). Those repeats were made without any deeper search. On halides, slabs with 1.5 to 2.1 times the atoms changed 12 cases' energies by 0.076 eV on average (2.1% of their mean size), and by at most 0.22. VASP, on the same structures and where it found the same total moments, changed 26 cases' energies by 0.035 eV on average (1.3% of their mean size), and by at most 0.18. A finer k-mesh changed 24 cases' energies by 0.007 eV on average (0.2% of their mean size), and by at most 0.08.", "With two or more ligands on the atom, one search alone can miss a far lower form. ", "Molecules and crystals passed our check of the changes between like cases, against measured or tabulated enthalpies, which include the vibrations that these energies lack. r²SCAN+rVV10's mean errors, with their shares of the enthalpies' mean size, were 0.17 eV (5%) for 19 sublimations of halides, 0.10 eV (9%) for 13 gaseous dimers and adducts, 0.31 eV (33%) for 9 gas reactions that each exchange two to four F for Cl (half of it from InF₃ alone) and 0.33 eV (35%) for 4 reactions that form gaseous acetylacetonates. In the first two groups its values mostly lie above the enthalpies. On r²SCAN+rVV10's structures the four shares were 4, 8, 50 and 52% in HSE06-D3(BJ); 11, 10, 39 and 46% in rev-vdW-DF2; 43, 42, 41 and 53% in RPBE; 4, 5, 35 and 24% in ωB97M-V.", "Energies are electronic ones, extrapolated to no smearing, with no zero-point, thermal or entropy terms and no spin–orbit coupling. They hold for this slab and coverage, and the slab's size wasn't varied for this case.", "These are differences between minima. No barrier was calculated, nor any decomposition of the ligands, and each gas is the one written molecule, though some would condense or form larger ones."], "doubts": ["Its metal atoms are sixfold, under a closed layer of bridging F, so it's probably far less reactive than a rough fluorinated surface."], "values": [{"quantity": "energy to take up the last ligand from its acid", "definition": "[the starting surface] + HI → [the surface with 1 I on its Al atom and 1 F fewer] + HF", "eV": {"r²SCAN+rVV10": 1.92, "HSE06-D3(BJ)": 1.54, "rev-vdW-DF2": 1.84, "RPBE": 2.09, "ωB97M-V": 1.78}, "agreement": "The 4 methods with dispersion agree on the sign, and span 0.38 eV, or 20% of r²SCAN+rVV10's value. RPBE, without dispersion, has the same sign as r²SCAN+rVV10."}, {"quantity": "energy for the atom to leave with its ligands", "definition": "[the surface with 1 I on its Al atom and 1 F fewer] → [the surface without its Al atom and 3 F] + AlF₂I", "eV": {"r²SCAN+rVV10": 3.25, "HSE06-D3(BJ)": 3.28, "rev-vdW-DF2": 2.51, "RPBE": 0.63, "ωB97M-V": 3.21}, "agreement": "The 4 methods with dispersion agree on the sign, and span 0.77 eV, or 24% of r²SCAN+rVV10's value. RPBE, without dispersion, has the same sign as r²SCAN+rVV10."}, {"quantity": "energy for the atom to leave as its plain halide", "definition": "[the starting surface] → [the surface without its Al atom and 3 F] + AlF₃", "eV": {"r²SCAN+rVV10": 4.86, "HSE06-D3(BJ)": 4.6, "rev-vdW-DF2": 4.01, "RPBE": 2.45, "ωB97M-V": 4.67}, "agreement": "The 4 methods with dispersion agree on the sign, and span 0.85 eV, or 17% of r²SCAN+rVV10's value. RPBE, without dispersion, has the same sign as r²SCAN+rVV10."}, {"quantity": "energy of the whole removal from this site", "definition": "[the starting surface] + HI → [the surface without its Al atom and 3 F] + AlF₂I + HF", "eV": {"r²SCAN+rVV10": 5.18, "HSE06-D3(BJ)": 4.82, "rev-vdW-DF2": 4.35, "RPBE": 2.72, "ωB97M-V": 4.99}, "agreement": "The 4 methods with dispersion agree on the sign, and span 0.83 eV, or 16% of r²SCAN+rVV10's value. RPBE, without dispersion, has the same sign as r²SCAN+rVV10."}, {"quantity": "dimerisation energy of the product", "definition": "2 AlF₂I → (AlF₂I)₂", "eV": {"r²SCAN+rVV10": -2.11, "HSE06-D3(BJ)": -1.97, "rev-vdW-DF2": -1.79, "RPBE": -1.44, "ωB97M-V": -2.0}, "agreement": "The 4 methods with dispersion agree on the sign, and span 0.32 eV, or 15% of r²SCAN+rVV10's value. RPBE, without dispersion, has the same sign as r²SCAN+rVV10."}, {"quantity": "energy to take up the last ligand from another reagent", "definition": "[the starting surface] + SiI₄ → [the surface with 1 I on its Al atom and 1 F fewer] + SiFI₃", "eV": {"r²SCAN+rVV10": 1.35, "HSE06-D3(BJ)": 1.17, "rev-vdW-DF2": 1.34, "RPBE": 1.61, "ωB97M-V": 1.21}, "agreement": "The 4 methods with dispersion agree on the sign, and span 0.18 eV, or 13% of r²SCAN+rVV10's value. RPBE, without dispersion, has the same sign as r²SCAN+rVV10."}, {"quantity": "energy of the whole removal from this site by that reagent", "definition": "[the starting surface] + SiI₄ → [the surface without its Al atom and 3 F] + AlF₂I + SiFI₃", "eV": {"r²SCAN+rVV10": 4.6, "HSE06-D3(BJ)": 4.44, "rev-vdW-DF2": 3.85, "RPBE": 2.24, "ωB97M-V": 4.42}, "agreement": "The 4 methods with dispersion agree on the sign, and span 0.75 eV, or 16% of r²SCAN+rVV10's value. RPBE, without dispersion, has the same sign as r²SCAN+rVV10."}], "states": {"about": "All of these are r²SCAN+rVV10's, unless a key names another method. An atom's number is its place in the cell, and a bonded neighbour is any atom within about 1.3 times the sum of the covalent radii. A slab's gap and edges are those of the whole thin slab at its k-points, surface states and underside included, so they aren't the material's own. Where a molecule has no bound empty level, its LUMO is a state of its box. The dipole is the whole cell's, and is positive where its positive end is on top. Numbers differ from state to state. Positions are those of the reacting atom, its ligands and their bonded neighbours, or of the atoms around a vacancy, with the vacuum along +z.", "each": [{"state": "the starting surface", "formula": "Al₄₂O₄₂F₄₂", "bonded_neighbours_Å": {"Al104": "F113 1.76, F116 1.76, F120 1.76, O79 1.92, O74 1.92, O73 1.92"}, "bonds_that_tie_it_to_the_surface_Å": {"Al104": [1.76, 1.76, 1.76, 1.92, 1.92, 1.92]}, "bader_charges_e": {"Al104": 2.62}, "gap_eV": {"r²SCAN+rVV10": 7.71, "HSE06-D3(BJ)": 8.7}, "band_edges_from_the_vacuum_eV": {"r²SCAN+rVV10": {"highest_filled": -9.32, "lowest_empty": -1.61}, "HSE06-D3(BJ)": {"highest_filled": -10.19, "lowest_empty": -1.5}}, "dipole_e_Å": -0.04, "positions_Å": "O73 1.11 0.96 10.24; O74 0.28 -1.44 10.24; O79 -1.39 0.48 10.24; Al104 0.00 0.00 11.48; F113 1.52 -0.31 12.31; F116 -1.03 -1.15 12.31; F120 -0.49 1.47 12.31"}, {"state": "the surface with 1 I on its Al atom and 1 F fewer", "formula": "Al₄₂O₄₂IF₄₁", "bonded_neighbours_Å": {"Al104": "F119 1.77, F115 1.78, O74 1.94, O79 1.95, O73 1.95, I126 2.59"}, "bonds_that_tie_it_to_the_surface_Å": {"Al104": [1.77, 1.78, 1.94, 1.95, 1.95]}, "ligands'_bonds_to_metal_atoms_Å": ["I: I126–Al95 2.92, I126–Al104 2.59"], "rise_from_its_starting_place_Å": 0.09, "bader_charges_e": {"Al104": 2.57, "I126": -0.69}, "gap_eV": {"r²SCAN+rVV10": 5.24, "HSE06-D3(BJ)": 5.86}, "band_edges_from_the_vacuum_eV": {"r²SCAN+rVV10": {"highest_filled": -6.98, "lowest_empty": -1.74}, "HSE06-D3(BJ)": {"highest_filled": -7.48, "lowest_empty": -1.62}}, "dipole_e_Å": -0.1, "positions_Å": "O73 1.12 0.94 10.34; O74 0.28 -1.44 10.29; O79 -1.39 0.49 10.23; Al95 2.75 0.56 11.17; Al104 -0.06 0.00 11.56; F115 -1.24 -1.16 12.23; F119 -0.55 1.53 12.30; I126 1.49 -0.52 13.57"}, {"state": "HI", "formula": "HI", "bonded_neighbours_Å": {"H1": "I2 1.61"}, "bader_charges_e": {"H1": -0.06, "I2": 0.06}}, {"state": "HF", "formula": "HF", "bonded_neighbours_Å": {"H1": "F2 0.92"}, "bader_charges_e": {"H1": 0.72, "F2": -0.72}}, {"state": "the surface without its Al atom and 3 F", "formula": "Al₄₁O₄₂F₃₉", "bonded_neighbours_Å": {"O74": "Al96 1.75, Al70 1.79, Al62 1.88", "O79": "Al92 1.75, Al69 1.79, Al62 1.88", "O73": "Al95 1.75, Al67 1.79, Al62 1.88", "Al96": "O74 1.75, O78 1.82, O83 1.86, F112 1.85, F118 1.86", "Al92": "O79 1.75, O76 1.82, O82 1.86, F106 1.85, F116 1.86", "Al95": "O73 1.75, O81 1.82, O88 1.86, F115 1.85, F111 1.86", "F116": "Al103 1.78, Al92 1.86", "F111": "Al99 1.78, Al95 1.86"}, "gap_eV": {"r²SCAN+rVV10": 6.72, "HSE06-D3(BJ)": 7.78}, "dipole_e_Å": 0.28, "positions_Å": "O73 7.45 11.89 10.23; O74 6.58 9.39 10.23; O79 4.84 11.39 10.23; Al92 4.46 12.93 10.98; Al95 8.96 11.46 10.98; Al96 5.44 8.29 10.98; F111 8.82 12.80 12.26; F116 3.37 12.13 12.26"}, {"state": "AlF₂I", "formula": "AlIF₂", "bonded_neighbours_Å": {"Al1": "F3 1.63, F2 1.63, I4 2.43"}, "bader_charges_e": {"Al1": 2.48, "F2": -0.87, "F3": -0.87, "I4": -0.73}, "homo_lumo_gap_eV": {"r²SCAN+rVV10": 5.48, "HSE06-D3(BJ)": 5.95}, "positions_Å": "Al1 8.23 8.11 7.44; F2 9.34 8.62 6.36; F3 6.66 8.11 7.00; I4 8.90 7.37 9.66"}, {"state": "AlF₃", "formula": "AlF₃", "bonded_neighbours_Å": {"Al1": "F4 1.63, F3 1.63, F2 1.63"}, "bader_charges_e": {"Al1": 2.6, "F4": -0.87}}, {"state": "(AlF₂I)₂", "formula": "Al₂I₂F₄", "bonded_neighbours_Å": {"Al1": "F2 1.63, F3 1.80, F7 1.80, I4 2.43", "Al5": "F6 1.63, F7 1.80, F3 1.80, I8 2.43"}, "bader_charges_e": {"Al1": 2.52, "Al5": 2.52, "F7": -0.91, "I8": -0.74}}, {"state": "SiI₄", "formula": "SiI₄", "bonded_neighbours_Å": {"Si1": "I5 2.44, I3 2.44, I2 2.44, I4 2.44"}, "bader_charges_e": {"Si1": 2.04, "I5": -0.51}}, {"state": "SiFI₃", "formula": "SiI₃F", "bonded_neighbours_Å": {"Si1": "F2 1.58, I5 2.42, I3 2.42, I4 2.42"}, "bader_charges_e": {"Si1": 2.5, "F2": -0.87, "I5": -0.54}}]}, "run_times": ["r²SCAN+rVV10 relaxation in our DFT code, with the learned potential PET-MAD choosing the steps, 4 runs (122 to 126 atoms): 31 to 62 s each on 16 vCPUs (AMD EPYC).", "r²SCAN+rVV10 single point in our DFT code, with a search for lower electronic states, 4 runs (122 to 126 atoms): 44 to 105 s each on 16 vCPUs (AMD EPYC, Intel Xeon).", "search for low forms with the learned potential PET-MAD and D3(BJ), 5 runs (122 to 126 atoms): 956 to 4,270 s each on 16 vCPUs (AMD EPYC, Intel Xeon).", "search for low forms with the learned potential PET-MAD and D3(BJ) (126 atoms): 1,660 s on 32 vCPUs (Intel Xeon).", "rev-vdW-DF2 single point in our DFT code, with a search for lower electronic states, 4 runs (122 to 126 atoms): 33 to 85 s each on 16 vCPUs (AMD EPYC, Intel Xeon).", "RPBE single point in our DFT code, with a search for lower electronic states, 4 runs (122 to 126 atoms): 27 to 51 s each on 16 vCPUs (AMD EPYC, Intel Xeon).", "HSE06-D3(BJ) single point in our DFT code, with a search for lower electronic states, 3 runs (122 to 126 atoms): 11 to 13 s each on one H200.", "ωB97M-V single point in our DFT code, with a search for lower electronic states, 3 runs (122 to 126 atoms): 25 to 26 s each on one H200.", "HSE06-D3(BJ) single point in our DFT code, with a search for lower electronic states (126 atoms): 341 s on 16 vCPUs (Intel Xeon).", "ωB97M-V single point in our DFT code, with a search for lower electronic states (126 atoms): 638 s on 16 vCPUs (AMD EPYC).", "search for a molecule's low forms with the learned potential OrbMol-v2, 7 runs (2 to 7 atoms): 9 to 29 s each on 8 vCPUs (AMD EPYC).", "r²SCAN+rVV10 relaxation of a molecule in our DFT code, with the learned potential OrbMol-v2 choosing the steps, 7 runs (2 to 8 atoms): 12 to 20 s each on 16 vCPUs (AMD EPYC).", "r²SCAN+rVV10 single point of a molecule in our DFT code, with a search for lower electronic states, 6 runs (2 to 5 atoms): 29 to 56 s each on 8 vCPUs (AMD EPYC).", "rev-vdW-DF2 single point of a molecule in our DFT code, with a search for lower electronic states, 6 runs (2 to 5 atoms): 18 to 25 s each on 8 vCPUs (AMD EPYC).", "RPBE single point of a molecule in our DFT code, with a search for lower electronic states, 6 runs (2 to 5 atoms): 9 to 17 s each on 8 vCPUs (AMD EPYC).", "HSE06-D3(BJ) single point of a molecule in our DFT code, with a search for lower electronic states, 4 runs (2 to 4 atoms): 19 to 36 s each on 8 vCPUs (AMD EPYC).", "ωB97M-V single point of a molecule in our DFT code, with a search for lower electronic states, 4 runs (2 to 4 atoms): 63 to 90 s each on 8 vCPUs (AMD EPYC).", "r²SCAN+rVV10 single point of a molecule in our DFT code, with a search for lower electronic states (8 atoms): 30 s on 16 vCPUs (AMD EPYC).", "rev-vdW-DF2 single point of a molecule in our DFT code, with a search for lower electronic states (8 atoms): 18 s on 16 vCPUs (AMD EPYC).", "RPBE single point of a molecule in our DFT code, with a search for lower electronic states (8 atoms): 11 s on 16 vCPUs (AMD EPYC).", "HSE06-D3(BJ) single point of a molecule in our DFT code, with a search for lower electronic states, 3 runs (5 to 8 atoms): 11 to 17 s each on one H200.", "ωB97M-V single point of a molecule in our DFT code, with a search for lower electronic states, 3 runs (5 to 8 atoms): 16 to 20 s each on one H200."]}